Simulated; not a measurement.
{"formula": "Tl2BaTa2O7", "space_group": "I4/mmm", "property": "spin–orbit splittings at the band edges", "method": {"name": "r²SCAN with spin–orbit coupling", "program": "dft", "known_error": "In our tests on 11 semiconductors with no atom heavier than tellurium, r²SCAN's split-off energies were typically 5% under the measured ones (in Carrier and Wei, arXiv:cond-mat/0403409), while its gaps are usually too narrow, and its spin splittings have had only one test against measurement (Sakano et al., arXiv:1205.3005)."}, "notes": ["The bands, and so the gap, were made self-consistent with spin–orbit coupling, with no atom moved.", "The crystal has an inversion, which with time reversal keeps every level twofold, so no band's spins are split.", "Coordinates of k are in the reciprocal axes of the conventional cell.", "The remaining notes are on the crystal's structure and ground state.", "The gap in r²SCAN is typically 20 to 30% too narrow, by our tests."], "structure": {"cell": {"a": 4.001, "c": 23.264}, "sites": [["Tl", "4e", 0, 0, 0.1951], ["Ba", "2a", 0, 0, 0], ["Ta", "4e", 0, 0, 0.4066], ["O", "2b", 0, 0, 0.5], ["O", "4e", 0, 0, 0.327], ["O", "8g", 0, 0.5, 0.0861]], "relaxed_in": "r²SCAN", "starting_structure": "a calculated one, made by putting other elements into a structure from the Materials Project or the Crystallography Open Database and relaxing it with the learned potential PET-OMat"}, "values": {"r²SCAN_gap_without_the_coupling_eV": 2.28, "r²SCAN_gap_with_the_coupling_eV": 2.25, "valence_top_at": "near k = (0.47, 0, 0.01)", "conduction_bottom_at": "Γ", "valence_spin_splitting_meV": 0, "valence_spin_splitting_coefficient_α_eV_Å": 0, "conduction_spin_splitting_meV": 0, "conduction_spin_splitting_coefficient_α_eV_Å": 0}, "ground_state": {"method": "r²SCAN", "program": "dft", "energy_above_hull_meV_per_atom": 0, "magnetic_order": "none"}, "notes_on_the_results": {"notes": ["Without the coupling, neither edge is a threefold level that lies clear of the other bands, so no split-off energy is given."]}, "run_times": {"this_property": ["r²SCAN+SOC single point with band energies (12 atoms, 49 k-points, with a search for the band edges over many further k-points): 12 s on 16 vCPUs (AMD EPYC)."]}}